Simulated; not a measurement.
{"formula": "InAlIrO6", "space_group": "P-31c", "property": "Bader charges", "method": {"name": "r²SCAN, with Bader's analysis of the density", "program": "our DFT code", "known_error": "In our tests on over 100 crystals, our DFT code's and VASP's mean charges of an element differed by 0.01 e in the median, and by about 0.3 e at most, in perchlorates, where our DFT code's match a calculation with all the electrons."}, "notes": ["A Bader charge is not an oxidation state: in a salt it's usually smaller, and in an alloy it also counts how the atoms share the space.", "Our own script averages the atoms' charges, and gives any maximum of the density on a bond between two like atoms of a non-metal or metalloid to those atoms.", "The values leave out spin–orbit coupling.", "The remaining notes are on the crystal's structure and ground state.", "The magnetic orders were compared without spin–orbit coupling, which is strong on Ir, and can change which is lowest.", "r²SCAN can choose the wrong magnetic order, or give one to a crystal that really has none."], "caution": "The crystal's structure or ground state is in some doubt; see the notes after the results.", "values": {"mean_charges_e": {"In": 2.06, "Al": 2.59, "Ir": 2.28, "O": -1.16}, "mean_basin_volumes_Å3": {"In": 11.7, "Al": 3.1, "Ir": 10.6, "O": 12.2}}, "structure": {"cell": {"a": 4.991, "c": 9.112}, "sites": [["In", "2b", 0, 0, 0], ["Al", "2c", "1/3", "2/3", 0.25], ["Ir", "2d", "2/3", "1/3", 0.25], ["O", "12i", 0.0054, 0.3606, 0.1373]], "relaxed_in": "r²SCAN", "starting_structure": "a calculated one from the Alexandria database"}, "ground_state": {"method": "r²SCAN", "program": "our DFT code", "energy_above_hull_meV_per_atom": 42, "magnetic_order": "antiferromagnetic", "kind_of_order_is_decided_in_this_method": false}, "notes_on_the_results": {"notes": ["The remaining notes are on the crystal's structure and ground state.", "The magnetic order is undecided, since the states that were compared may fill their orbitals differently.", "Without a U, the gap in r²SCAN of a compound with moments on an open d shell can be several times too narrow."]}, "run_times": {"this_property": ["Our DFT code, r²SCAN single point with Bader charges (36 atoms, 96 k-points, spin-polarised): 36 s on 16 vCPUs (AMD EPYC)."]}}